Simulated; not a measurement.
{"formula": "Ba3Sc2O5S", "space_group": "P4/mmm", "property": "electric field gradients and quadrupole couplings", "method": {"name": "r²SCAN", "program": "dft", "known_error": "In our tests on 74 crystals, 83 quadrupole couplings of various elements lay typically 10% from the measured ones, and within 25% four times in five, though small ones can be far off."}, "notes": ["The gradients are for atoms at rest. Vzz is the tensor's principal value of largest size. A coupling is the size of eQVzz/h, for the isotope's tabulated quadrupole moment Q (Stone, IAEA, INDC(NDS)-0833, 2021). A site's number counts its element's sites in the structure's order.", "The remaining notes are on the crystal's structure and ground state.", "The gap in r²SCAN is typically 20 to 30% too narrow, by our tests."], "structure": {"cell": {"a": 4.145, "c": 11.433}, "sites": [["Ba", "1a", 0, 0, 0], ["Ba", "2g", 0, 0, 0.3479], ["Sc", "2h", 0.5, 0.5, 0.1733], ["O", "1c", 0.5, 0.5, 0], ["O", "4i", 0, 0.5, 0.1979], ["S", "1d", 0.5, 0.5, 0.5]], "relaxed_in": "r²SCAN", "starting_structure": "a calculated one, made by putting other elements into a structure from the Materials Project or the Crystallography Open Database and relaxing it with the learned potential PET-OMat"}, "values": {"sites": {"Ba1": {"Vzz_1e21_V_per_m2": 0.25, "asymmetry": 0.0, "isotope": "137Ba", "quadrupole_coupling_size_MHz": 1.42, "highest_NQR_line_MHz": 0.708}, "Ba2": {"Vzz_1e21_V_per_m2": 3.21, "asymmetry": 0.0, "isotope": "137Ba", "quadrupole_coupling_size_MHz": 18.3, "highest_NQR_line_MHz": 9.15}, "Sc": {"Vzz_1e21_V_per_m2": 6.5, "asymmetry": 0.0, "Vzz_axis": "along c (towards a neighbouring O)", "isotope": "45Sc", "quadrupole_coupling_size_MHz": 34.6, "highest_NQR_line_MHz": 7.41}, "O1": {"Vzz_1e21_V_per_m2": -0.59, "asymmetry": 0.0, "isotope": "17O", "quadrupole_coupling_size_MHz": 0.362, "highest_NQR_line_MHz": 0.109}, "O2": {"Vzz_1e21_V_per_m2": 1.94, "asymmetry": 0.52, "isotope": "17O", "quadrupole_coupling_size_MHz": 1.2, "highest_NQR_line_MHz": 0.344}, "S": {"Vzz_1e21_V_per_m2": 3.51, "asymmetry": 0.0, "isotope": "33S", "quadrupole_coupling_size_MHz": 5.88, "highest_NQR_line_MHz": 2.94}}}, "ground_state": {"method": "r²SCAN", "program": "dft", "energy_above_hull_meV_per_atom": 0, "magnetic_order": "none"}, "run_times": {"this_property": ["r²SCAN single point with electric field gradients (11 atoms, 196 k-points): 8 s on 4 vCPUs (AMD EPYC)."]}}